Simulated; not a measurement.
{"formula": "Ba3CaU2S9", "space_group": "P-3m1", "property": "effective masses", "method": {"name": "r²SCAN+rVV10 without spin–orbit coupling or phonons, as the bare bands' conductivity masses, averaged over each edge's carriers at 300 K", "program": "The DFT code and BoltzTraP2 26.3.1"}, "notes": ["A carrier's mass is the harmonic mean over directions.", "The distance to the next band is the least at one k-point, among the states within 0.1 eV of the edge.", "The moments are held in their order, which a real crystal may have lost at 300 K. Another order, even of nearly the same energy, can halve or double a heavy mass.", "Values are capped at 50 mₑ. A heavier mass is only rough, and the interpolation's noise can make it far too light.", "In reality an actinide's 5f bands are much changed by spin–orbit coupling and by correlation, which are left out, so the figures for any edge that is made of them are only a rough guide.", "The remaining notes are on the crystal's structure and ground state.", "A partly filled 5f shell has several states in r²SCAN, and a calculation can end in one that is up to 0.1 eV per atom above the lowest, with another gap and another ranking of the magnetic orders.", "The ground state's moments on uranium are the spins alone, without the orbital moments that spin–orbit coupling brings. The real moments on uranium, and their order, may be quite different, or they may vanish.", "r²SCAN puts the filled 5f levels of uranium too high and the empty ones too low, so the real gap may be much wider than r²SCAN's.", "With spin–orbit coupling a gap in r²SCAN+rVV10 is usually too narrow, so it needn't be nearer the real one than the gap without.", "r²SCAN+rVV10 can choose the wrong magnetic order, or give one to a crystal that really has none."], "caution": "Some of these results are doubtful; see the notes after them.", "values": {"electron_mass_mₑ": 4.1, "electron_masses_by_direction_mₑ": {"in the ab plane": 2.8, "along c": "over 50"}, "electron_density_of_states_mass_mₑ": 4.8, "effective_density_of_conduction_states_at_300_K_per_cm3": 2.6e+20, "conduction_bottom_at": "Γ", "distance_to_the_next_conduction_band_of_its_spin_eV": 0.07, "hole_mass_mₑ": "over 50", "hole_masses_by_direction_mₑ": {"in the ab plane": "over 50", "along c": "over 50"}, "hole_density_of_states_mass_mₑ": 29, "effective_density_of_valence_states_at_300_K_per_cm3": 3.9e+21, "valence_top_at": "K", "distance_to_the_next_valence_band_of_its_spin_eV": 0.18}, "structure": {"cell": {"a": 7.33, "c": 9.02}, "sites": [["Ba", "1a", 0, 0, 0], ["Ba", "2d", "1/3", "2/3", 0.3526], ["Ca", "1b", 0, 0, 0.5], ["U", "2d", "1/3", "2/3", 0.8305], ["S", "3e", 0.5, 0, 0], ["S", "6i", 0.1696, 0.8304, 0.6725]], "relaxed_in": "r²SCAN+rVV10", "starting_structure": "a calculated one from the Alexandria database"}, "ground_state": {"method": "r²SCAN+rVV10", "program": "dft", "energy_above_hull_meV_per_atom": 40, "magnetic_order": "antiferromagnetic"}, "notes_on_the_results": {"notes": ["Electrons, whose edge lies at Γ: 2.76 mₑ in the ab plane and 120 along c, with a harmonic mean of 4.10. Their density-of-states mass, with all bands and valleys, is 4.76 mₑ. At the edge's own wavevector, the next band of its spin lies 0.13 eV higher. Among the states within 0.1 eV of the edge, that vertical distance falls to about 0.07 eV.", "The valence band comes within 0.02 eV of its top at Γ too.", "Holes, whose edge lies at K: 2800 mₑ in the ab plane and 400 along c, with a harmonic mean of 930. Their band comes within 0.02 eV of that edge at Γ, where the gap counts as direct. Their density-of-states mass, with all bands and valleys, is 28.8 mₑ. At the edge's own wavevector, the next band of its spin lies 0.57 eV lower. Among the states within 0.1 eV of the edge, that vertical distance falls to about 0.18 eV.", "HSE06 puts the conduction bottom at A, so the electrons' masses may differ from these.", "HSE06 puts the valence top at A, so the holes' masses may differ from these."], "on_the_method": {"known_error": "We have no test on magnets or on bands as narrow as its electrons' and holes', whose masses depend strongly on the functional, and whose real carriers often hop as small polarons."}}, "run_times": {"this_property": ["r²SCAN+rVV10 single point with band energies, 5 runs (15 atoms, 100 k-points, spin-polarised): from 29 s (bands at 24 k-points) to 3.1 min (bands at 320 k-points) on 16 vCPUs (Intel Xeon), summing to 9.0 min.", "BoltzTraP2, band interpolation and Boltzmann transport (15 atoms, 18 bands, 203 irreducible k-points): 7 s on 4 vCPUs (AMD EPYC).", "Together these used 2.4 vCPU-hours."]}}